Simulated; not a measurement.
{"formula": "Y3ScSn2", "space_group": "Ibam", "property": "Mössbauer parameters", "of": {"nucleus": "119Sn"}, "method": {"name": "r²SCAN", "program": "dft", "known_error": "In our tests its isomer shifts missed 27 measured ones by 0.12 mm/s on average, and its splittings were typically a quarter off, and too large for tin(II)."}, "notes": ["The parameters are for atoms at rest. Velocities are for the γ ray of 23.87 keV. The splitting has the sign of eQVzz, for the excited level's tabulated quadrupole moment Q of −132 mb (Stone, IAEA, INDC(NDS)-0833, 2021).", "The hyperfine field rests on the calculated magnetic order, leaves out its orbital and dipolar parts, and isn't given as a value. At Sb in Pd₂MnSb it was 15% too large (Phys. Rev. C 13, OSTI 7362589).", "The isomer shift is against CaSnO₃ or SnO₂, from the density at the nucleus by a straight line that is fitted to the measured shifts of 27 sites. How well it ranks similar crystals hasn't been tested.", "Spin–orbit coupling is left out, which can move the gradients at and beside Sn. In our tests it moved some heavy elements' by next to nothing, and Bi's in Bi₂Se₃ by over half.", "The gradients are those of the magnetic state, whose order, uneven filling of the orbitals or slight distortion can give a site a gradient or an asymmetry that the structure's symmetry forbids."], "caution": "The crystal's structure or ground state is in some doubt; see the notes after the results.", "values": {"sites": {"Sn": {"isomer_shift_mm_per_s": 1.72, "quadrupole_splitting_mm_per_s": -0.23, "Vzz_1e21_V_per_m2": 2.7, "asymmetry": 0.22, "Vzz_axis": "at 30° to its shortest bond (to Sc)", "contact_hyperfine_field_T": null}}}, "structure": {"cell": {"a": 6.351, "b": 16.607, "c": 6.336}, "sites": [["Y", "4a", 0, 0, 0.25], ["Y", "8j", 0.2508, 0.1734, 0], ["Sc", "4b", 0.5, 0, 0.25], ["Sn", "8j", 0.243, 0.3648, 0]], "relaxed_in": "r²SCAN", "starting_structure": "a calculated one from the Alexandria database"}, "ground_state": {"method": "r²SCAN", "program": "dft", "energy_above_hull_meV_per_atom": 47, "magnetic_order": "ferromagnetic", "kind_of_order_is_decided_in_this_method": false}, "notes_on_the_results": {"notes": ["At Sn the calculation gives a contact hyperfine field of −0.6 T, counted as positive along the crystal's net spin moment.", "By Löwdin's projections, Sn's valence shell holds 1.37 s and 3.45 p electrons, of which the p orbital along the axis of Vzz holds 1.16 electrons, and the two across it 1.15 each on average. These counts move charge from anions to cations, so they compare only between sites with like neighbours, and to about 0.03 electron. In our tests an imbalance of under 0.2 electron followed the gradient poorly. In a few test crystals an s electron was worth about +3.6 mm/s of shift, and a p electron −0.4.", "The remaining notes are on the crystal's structure and ground state.", "The magnetic order is undecided, since the lowest states are too close to rank with confidence. DFT often gives a metal weak moments that the real one lacks, so this one's may not be real."]}, "run_times": {"this_property": ["r²SCAN single point with electric field gradients, 2 runs (12 atoms, spin-polarised): 47 s (256 k-points) and 2.0 min (576 k-points) on 16 vCPUs (AMD EPYC).", "r²SCAN single point (12 atoms, 256 k-points, spin-polarised): 50 s on 16 vCPUs (AMD EPYC).", "Together these used 58 vCPU-minutes."]}}